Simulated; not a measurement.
{"formula": "Ir", "space_group": "Fm-3m", "property": "the elastic constants, and the bulk, shear and Young's moduli", "method": {"name": "small strains, starting from the crystal as relaxed in r²SCAN+D4", "program": "our DFT code", "run_in": "r²SCAN+D4", "as_run": ["Our DFT code strained the relaxed crystal, in r²SCAN+D4."], "in_general": "The cell is strained slightly along each independent direction, its atoms are relaxed, and the elastic constants are read from the stresses, in the ground state's own method and magnetic order. The moduli are Hill's means for a dense polycrystal at 0 K. They say how a perfect crystal gives at first, and nothing of when it yields or breaks. Our DFT code, VASP or ABINIT gives the forces and stresses, and our own scripts fit the constants to them. Outside our DFT code they also relax the atoms, and they correct VASP's stress for its cutoff."}, "notes": ["Our DFT code strained the relaxed crystal, in r²SCAN+D4."], "values": {"bulk_modulus_in_GPa": 389, "shear_modulus_in_GPa": 245, "Young's_modulus_in_GPa": 607}, "structure": {"cell": {"a": 3.835}, "sites": [["Ir", "4a", 0, 0, 0]], "relaxed_in": "r²SCAN+D4", "starting_structure": "a measured one from the Crystallography Open Database"}, "notes_on_the_results": {"notes": ["Elastic constants in GPa (atoms relaxed under strains of about 2%): C₁₁ = 650, C₁₂ = 259, C₄₄ = 285.", "A polycrystal, by Hill's mean: bulk modulus 389 GPa, shear modulus 245 GPa, Young's modulus 607 GPa, Poisson's ratio 0.24.", "A scan of these strained cells with the program dftd4 found no sharp step in D4."]}, "run_times": {"this_calculation": ["Our DFT code, r²SCAN+D4 relaxation in a fixed cell for the elastic constants, 2 runs (1 atom, 30×30×30 k-mesh, 1 step): 7 to 10 s each on 16 vCPUs.", "Our DFT code, r²SCAN+D4 relaxation in a fixed cell for the elastic constants (1 atom, 30×30×30 k-mesh, 1 step): 5 s on 4 vCPUs (AMD EPYC).", "dftd4, D4 dispersion coefficients under strain (1 atom): 1 s on 4 vCPUs (AMD EPYC).", "Together these used 4.9 vCPU-minutes."]}}